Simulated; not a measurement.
{"formula": "GaAl3O6", "space_group": "R-3", "property": "band gap's change with temperature", "method": {"name": "the non-adiabatic theory of Allen, Heine and Cardona, with r²SCAN's electrons and harmonic phonons from displaced atoms in a supercell, and a learned potential's thermal expansion", "program": "VASP 6.6.1, with our DFT code for the Born charges, the electronic permittivity and the expansion's effect on the gap; UPET 0.3.1 for the learned potentials; phonopy 4.13.0 to test the phonons; and our own scripts for the force constants, the longest polar waves, Fröhlich's estimate and the expansion", "known_error": "In our tests on tetrahedral group IV, III–V and II–VI semiconductors, 12 slopes near 300 K were typically 12% off measurement, mostly too gentle, and 15 zero-point shifts 40% off (most against the values in Miglio et al., arXiv:2011.12765), mostly too large in size, but other crystals may err far more: in LiH the method missed nearly all of the gap's measured fall from 0 to 300 K."}, "notes": ["Each shift, and each change of the cell, is from the static crystal, whose atoms are at rest. A band edge's shift is positive upward in energy. The edges' wave vectors are the ground state's, and a real or warm crystal may order its valleys otherwise. Excitons, spin–orbit coupling and the phonons' anharmonicity are left out.", "The thermal expansion is by the quasi-harmonic approximation to first order, in the learned potential PET-OMAD, on a structure that the potential relaxed and DFT didn't. Its strains are put on the cell that is given, and DFT gives their effect on the gap.", "Such potentials' expansions are typically 10 to 20% off measurement, and sometimes far more, and they often err on which axis expands more.", "The phonons were calculated in one supercell, of 80 atoms and with one wave vector for its electrons, and interpolated to a mesh of 16×16×16, with a correction for longer polar waves.", "A broadening of the levels by 20 meV leaves the polar phonons' part of the slope unsure by about 20%, and usually too steep.", "Fröhlich's binding, αħω, is what the field of the polar phonons alone would give a carrier at its band edge, and is only for comparison. Its mass is the square of the mean of √m over directions and over the edge's bands, a polar phonon's energy from the edge.", "A band edge's k is in the reciprocal vectors of the cell that is given.", "The gap at 300 K is the ground state's gap plus the shift, so it has that gap's error.", "The remaining notes are on the crystal's structure and ground state.", "The gap in r²SCAN is typically 20 to 30% too narrow, by our tests."], "values": {"slope_at_300_K_meV_per_K": -0.81, "zero_point_shift_meV": -802, "shift_at_300_K_meV": -908, "change_from_0_to_300_K_meV": -106, "band_gap_at_300_K_in_r²SCAN_eV": 4.92, "by_vibrations_at_a_fixed_lattice": {"slope_at_300_K_meV_per_K": -0.57, "zero_point_shift_meV": -686, "shift_at_300_K_meV": -760}, "by_thermal_expansion": {"slope_at_300_K_meV_per_K": -0.23, "zero_point_shift_meV": -116, "shift_at_300_K_meV": -148}, "valence_edge_at_a_fixed_lattice": {"at": "a point near k = (0.13, 0.15, 0.17)", "slope_at_300_K_meV_per_K": 0.32, "zero_point_shift_meV": 423, "shift_at_300_K_meV": 464}, "conduction_edge_at_a_fixed_lattice": {"at": "Γ", "slope_at_300_K_meV_per_K": -0.25, "zero_point_shift_meV": -263, "shift_at_300_K_meV": -297}, "frohlich_coupling": {"hole": 5.0, "electron": 1.6}, "frohlich_binding_meV": {"hole": 490, "electron": 155}, "frohlich_mass_m_e": {"hole": 4.0, "electron": 0.4}, "mean_electronic_permittivity": 3.3, "mean_static_permittivity": 10.7, "mean_polar_phonon_meV": 98, "mean_phonon_meV": 59, "rms_displacement_along_one_axis_pm": {"O": {"0 K": 4.7, "300 K": 5.8}, "Al": {"0 K": 4.1, "300 K": 5.5}, "Ga": {"0 K": 3.4, "300 K": 5.3}}, "volume_change_in_a_learned_potential_percent": {"0 K": 0.98, "300 K": 1.25}, "axes_change_at_300_K_in_a_learned_potential_percent": {"a": 0.38, "c": 0.49}}, "measured": ["Measured on Al3GaO6 (alloy, R-3c): band gap 7.88 eV (film, XPS energy-loss onset)."], "structure": {"cell": {"a": 4.816, "c": 26.233}, "sites": [["Ga", "6c", 0, 0, 0.0722], ["Al", "6c", 0, 0, 0.1751], ["Al", "6c", 0, 0, 0.3246], ["Al", "6c", 0, 0, 0.4272], ["O", "18f", 0.0011, 0.3114, 0.1259], ["O", "18f", 0.0115, 0.7051, 0.3746]], "relaxed_in": "r²SCAN", "starting_structure": "an ordered model of a disordered alloy, made by putting other elements into a structure from the Materials Project or the Crystallography Open Database and relaxing it with the learned potential PET-OMat"}, "ground_state": {"method": "r²SCAN", "program": "our DFT code", "energy_above_hull_meV_per_atom": 13, "band_gap_eV": 5.83, "magnetic_order": "none"}, "notes_on_the_results": {"notes": ["A second learned potential, PET-MAD, gives its own expansion, likewise of a structure that it relaxed, which moves the gap by −113 meV at 0 K and −145 meV at 300 K, with a slope of −0.232 meV/K.", "Halving that mesh moves the shifts at 0 and 300 K by 25 and 24 meV, and the slope by 0.01 meV/K.", "In VASP's runs for the vibrations, the gap between the wave vectors of the ground state's edges is 5.81 eV before any shift."]}, "run_times": {"this_property": ["Our DFT code, r²SCAN single point (20 atoms, 50 k-points): 8 s on 4 vCPUs (AMD EPYC).", "Our DFT code, r²SCAN single point, 7 runs (20 atoms, 256 k-points): 5 to 8 s each on 16 vCPUs (AMD EPYC), summing to 46 s.", "Our DFT code, r²SCAN DFPT permittivity and Born charges with their ground state (20 atoms, 50 k-points, 50-point k-mesh for the density and further k-points of its own for the field's response): 8 s on 16 vCPUs (AMD EPYC).", "The learned potential PET-OMAD, relaxation, and quasi-harmonic phonons in supercells (20-atom unit cell): 3.1 min on 4 vCPUs (Intel Xeon).", "Our DFT code, r²SCAN single point with band energies, 8 runs (20 atoms, 50 k-points): from 6 s (bands at 1 k-point) to 11 s (bands at 34 k-points) on 4 vCPUs (AMD EPYC), summing to 75 s.", "The learned potential PET-MAD, relaxation, and quasi-harmonic phonons in supercells (20-atom unit cell): 5.0 min on 4 vCPUs (AMD EPYC)."]}}